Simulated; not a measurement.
{"defect": "a vacancy of O", "passivant": "F", "place": "1.2 Å into the amorphous HfO₂ from interface 1, amorphous HfO₂ under amorphous SiO₂", "stack": "amorphous HfO₂ on amorphous SiO₂", "series": ["the passivants of one O vacancy (at O222, a vacancy of O) in a stack of amorphous HfO₂ on amorphous SiO₂, by the passivant", "F at the O vacancy of amorphous HfO₂ in a stack of amorphous HfO₂ on amorphous SiO₂, by its depth at interface 1, amorphous HfO₂ under amorphous SiO₂", "F, at the vacancy that O222 leaves in a stack of amorphous HfO₂ on amorphous SiO₂, and in stacks of the same bonding, by the share of Zr among Hf and Zr"], "model": "The clean cell has 225 atoms and is 11.0 × 11.0 Å in the plane. It repeats 12 Å of amorphous HfO₂ and 12 Å of amorphous SiO₂, with no vacuum. The periodic stack has 12 Å of amorphous HfO₂ and 12 Å of amorphous SiO₂, with two abrupt interfaces and no hydrogen. Both glasses were melted and quenched together, with walls to keep their cations from mixing, on the learned potential NEP89, and then annealed on the learned potential PET-MAD, while a restraint kept the layers from polarising along the normal. This one was chosen from 12 that r²SCAN relaxed, by their energies, gaps, built-in fields and odd coordinations. r²SCAN aged it by keeping whichever of 441 local disturbances lowered it, and relaxed its atoms and its period at a fixed area. It is one model of many possible local structures.", "method": "Plane-wave PAW DFT in our DFT code, with waves that fade out about a cutoff of 510 eV and end at 561, the one k-point (¼, ¼, ¼) and 0.01 eV of Gaussian smearing. The meta-GGA r²SCAN and the screened hybrid HSE06 each relaxed all the atoms, at a fixed lattice. The learned potential PET-MAD, which knows no charge, relaxed 34 starts of the bare defect and 42 with the passivant, and proposed their forms. Rough neutral single points, and then the relaxed states' orbitals, suggested which charges could be stable with the Fermi level between about -0.8 and 6.7 eV on HSE06's scale below. No charge past ±4 was tried, nor past ±2 in a cell that differs from the clean one only by an O atom or an added H. r²SCAN relaxed the likeliest forms, and any that were built by rule, with the charge +2, +1, 0 or −1 when bare and +1 or 0 with the passivant. In each charge that the bare defect or the passivated one held, it also relaxed any new form among the lowest two that another learned potential found from those forms and 32 or more distortions. For the bare and the passivated defect that search had two rounds, whose starts and forms are counted together, repeats included. The second had more and other distortions, and handed up to twice as many forms to r²SCAN. HSE06 relaxed the lowest of them, and further starts. Each charge's lowest state was then solved again with a free spin and a search for lower electronic states. A charge counts only if it stays at the defect, and its periodic images are removed by this study's own solution of Komsa and Pasquarello's model for layered dielectrics. The single points are only of the charges that HSE06 holds. So small a cell can't show a shallow level. A layer's band edges are calculated apart, in the same functional on a k-mesh, and lined up by the potential at its inner atoms. They are the bulk material's, and lack a thin layer's confinement, though a monolayer's are those of the lone sheet. A crystal's have r²SCAN's shift from spin–orbit coupling, which nothing else has, and a glass's lie in the tails of its bands. No energy has vibrations or temperature.", "known_errors": "Against 10 measured activation energies of H₂'s reaction with dangling bonds and of the H's loss, with zero-point terms, HSE06 was 0.35 eV off on average (16% of their size). That missed our marks, but beat predicting no change between like cases. The others' mean misses were: HISS 0.36 eV (17%), r²SCAN 0.39 eV (18%). At the Si and Ge of a channel, its barriers counted from H₂ in the gas were on average 0.33 eV too low (21%), and its energies to free an H atom 0.48 eV too high (18%). Some of the measured barriers count from H₂ dissolved in the oxide, which could move that first error by 0.1 eV (6%) either way. Those are all in Si, SiGe, SiC or SiO₂, and no other material's, passivant's or step's energy was checked. r²SCAN's anharmonic X–H stretches were on average 2.6% from 12 measured ones, some of them on free surfaces. That failed our check, as it did no better between like cases than predicting no change. Against 10 measured levels of dangling bonds at Si and SiC under SiO₂, HSE06 was 0.58 eV off on average (28% of the gap). That failed our check, as it did no better between like cases than predicting no change. On Si its +1/0 levels were on average 0.31 eV too low (28%), and its 0/−1 levels 0.13 eV too high (12%). On SiC those of a C adatom over a second-layer C, which may not be the measured centre, were 2.01 eV too high (62%). Against 46 measured levels of main-group defects in bulk crystals, placed in the middle of such stacks' channels, HSE06 gave a value for 43, and was 0.13 eV off on average (7% of the gap). That missed our marks, but beat predicting no change between like cases. Against 24 measured levels of transition metals placed likewise, HSE06 was 0.18 eV off on average (13% of the gap). That passed our check. Against 9 measured levels in insulators, which are less surely assigned, HSE06 gave a value for 7, and was 0.54 eV off on average (8% of the insulator's calculated gap), mostly too low. That missed our marks, but beat predicting no change between like cases. Against 36 measured valence offsets at insulators, HSE06 was 0.73 eV off on average (36% of their size), mostly too low. That missed our marks, but beat predicting no change between like cases. HSE06's isotropic hyperfine couplings were a median of 22% from 9 measured ones. That missed our marks, but beat predicting no change between like cases. This stack's HSE06 barrier for holes from amorphous HfO₂ into amorphous SiO₂, as a mean over its interfaces, is 0.37 eV (36%) under the median of 2 laboratories' measurements. A 4×4 k-mesh moved r²SCAN's formation energies of seven defects by up to 0.03 eV (about 1%) in a stack on Si that is 12 Å wide, and a Si vacancy's by 0.18 eV (about 5%) in one of 11 Å. The search for forms had one round unless the method says two, and it can miss a lower one, above all in a glass. After one round, a harder search put some charge over 0.1 eV lower in r²SCAN in 18 of 70 random defects, by 0.55 eV on average (19% of those formation energies) and up to 1.3. After two, a third round did so in 8 of 50 others, by 0.47 eV on average (23% of those formation energies) and up to 1.0. A state with fewer than two unpaired electrons had our DFT code's light search for lower electronic states, and its standard one lowered none of 180 such states. In 139 defects, VASP's r²SCAN levels on the same structures differed by 0.02 eV on average (0.8% of the first layer's HSE06 gap). In 73 cases drawn at random, a wider search from another seed found a passivated form over 0.1 eV lower in r²SCAN for 21, by up to 3.44 eV (74% of its binding energy). In 69 cases, VASP's r²SCAN binding energy on the same structures differed by 0.03 eV on average (0.5%).", "notes": ["The lone interstitial: In HSE06's charge −1 it brings the new bonds Hf6–O79, Hf8–F226, Hf9–O100, Hf9–F226, Hf14–O50, Hf17–O163, Hf20–O80 and Hf39–O105. Charge +1 is lower in part of the gap, with holes in a new bond between two of the stack's anions beside the F. At the valence edge only the ion is used, since such a glass can trap holes in that way by itself.", "Bare: In r²SCAN charge +2 lies 0.79 eV lower, by its relaxation alone, once the defect has moved to a site nearby, which isn't counted here.", "Bare: No vacancy was annealed. An ionic glass can close up around an ionised one, so charge +2 may reach lower forms, which would raise its levels. In two bulk cells of amorphous IGZO, anneals gained 0.5 to 0.9 eV, though much of that may have been the glass's own ageing.", "With the passivant: In charge +1 the atoms ended in different forms in HSE06 and r²SCAN, so part of their difference is one of structure.", "With the passivant: In HSE06's charge +1 the stack has rebonded well beyond the defect, and an atom over 5 Å away has moved by over 1 Å. Its energy and levels include that rearrangement.", "With the passivant: Other charges were tried only in r²SCAN, which gave none that HSE06 took up. This cell can't show a shallow level."], "conventions": "Edges, levels and orbitals count from each functional's own valence edge of amorphous HfO₂, where that layer comes nearest to the bare defect, though a lone interstitial inside that layer counts from the edge at its own place. A built-in field makes that edge vary with depth, which moves any energy that changes the charge. A binding energy is what it takes to remove the passivant, and a reaction energy is negative where passivation gives energy off. An energy at an edge or at mid-gap has the Fermi level there in amorphous HfO₂, and each defect in its lowest held charge. Atoms keep their numbers in the clean stack, added ones follow those, and z runs across the layers. Each near atom is at its periodic image nearest the defect, so a bond may cross the cell's edge. An IAO charge is an atom's charge in our DFT code's intrinsic atomic orbitals.", "band_edges_eV": {"HSE06": {"amorphous HfO₂": {"valence": 0.0, "conduction": 5.55}, "amorphous SiO₂": {"valence": -0.81, "conduction": 6.66}}, "HISS": {"amorphous HfO₂": {"valence": 0.0, "conduction": 6.36}, "amorphous SiO₂": {"valence": -0.92, "conduction": 7.62}}, "TASK": {"amorphous HfO₂": {"valence": 0.0, "conduction": 5.32}, "amorphous SiO₂": {"valence": -0.83, "conduction": 7.67}}, "r²SCAN": {"amorphous HfO₂": {"valence": 0.0, "conduction": 4.44}, "amorphous SiO₂": {"valence": -0.73, "conduction": 5.63}}}, "binding_energy_eV": {"against a free F atom": {"with both in charge +1": {"HSE06": 6.82, "HISS": 7.05, "r²SCAN": 7.03}, "at the valence edge": {"HSE06": 2.85, "HISS": 2.56, "r²SCAN": 3.98}, "at mid-gap": {"HSE06": 5.62, "HISS": 5.74, "r²SCAN": 6.2}, "at the conduction edge": {"HSE06": 4.96, "HISS": 4.99, "r²SCAN": 5.56}}, "against interstitial F, as found at one place 4.7 Å into the amorphous HfO₂": {"at the valence edge, with that as the fluoride ion": {"HSE06": 1.99, "r²SCAN": 2.05}, "at mid-gap, with that as the fluoride ion": {"HSE06": 1.99, "r²SCAN": 2.05}, "at the conduction edge, with that as the fluoride ion": {"r²SCAN": -0.82}}}, "reaction_energy_at_mid-gap_eV": {"exchanging atoms with F₂ molecules": {"HSE06": -4.85, "HISS": -5.09, "r²SCAN": -5.35}, "from HF, giving off 1/2 H₂": {"HSE06": -1.94, "HISS": -2.05, "r²SCAN": -2.53}}, "effect on the gap of amorphous HfO₂": {"bare, it has a deep level in the gap; with the passivant, it has the charge +1 across the gap, as a fixed charge or an ionised donor": ["HSE06", "HISS", "r²SCAN"]}, "lowest_held_charges_as_the_Fermi_level_rises_through_that_gap": {"bare": {"HSE06": ["+2", "0"], "HISS": ["+2", "0"], "TASK": ["+2", "0"], "r²SCAN": ["+2", "0"]}, "passivated": {"HSE06": ["+1"], "HISS": ["+1"], "r²SCAN": ["+1"]}}, "charge_transition_levels_eV": {"bare": {"+2/+1, which are never the lowest together in HSE06": {"HSE06": 3.97, "HISS": 4.49, "TASK": 3.62, "r²SCAN": 3.05}, "+2/0": {"HSE06": 3.84, "HISS": 4.39, "TASK": 3.49, "r²SCAN": 3.01}, "+1/0, which are never the lowest together in HSE06": {"HSE06": 3.7, "HISS": 4.3, "TASK": 3.35, "r²SCAN": 2.97}}, "passivated": "No deep level was found."}, "agreement_of_the_functionals": {"spread_of_the_binding_energy_at_mid-gap": "0.58 eV, or 10% of HSE06's binding energy", "all_give_the_reaction_with_the_elements_one_sign": true, "all_give_one_effect_on_the_gap": true}, "bare_at_mid-gap_in_HSE06": [{"charge": "+2", "net_spin_moment_mu_B": 0, "atoms": [{"atom": "Hf24", "bonds_angstrom": {"O72": 1.946, "O191": 2.018, "O162": 2.038, "O195": 2.071, "O80": 2.075}, "iao_charge": 1.65, "iao_charge_in_the_clean_stack": 1.61}, {"atom": "Hf40", "bonds_angstrom": {"O46": 1.954, "O207": 2.05, "O114": 2.058, "O198": 2.083, "O209": 2.088}, "iao_charge": 1.69, "iao_charge_in_the_clean_stack": 1.68}, {"atom": "Hf20", "bonds_angstrom": {"O50": 2.0, "O195": 2.068, "O91": 2.097, "O106": 2.138, "O69": 2.152, "O109": 2.165}, "iao_charge": 1.53, "iao_charge_in_the_clean_stack": 1.57}, {"atom": "Hf3", "bonds_angstrom": {"O78": 1.927, "O80": 1.997, "O120": 2.005, "O79": 2.024, "O109": 2.162}, "iao_charge": 1.51, "iao_charge_in_the_clean_stack": 1.56}, {"atom": "O114", "bonds_angstrom": {"Hf40": 2.058, "Hf36": 2.079, "Hf25": 2.21}, "bond_angles_degrees": [102.7, 106.7, 109.1], "iao_charge": -0.8, "iao_charge_in_the_clean_stack": -0.81}, {"atom": "Hf10", "bonds_angstrom": {"O179": 1.921, "O177": 2.014, "O215": 2.021, "O91": 2.035, "O195": 2.404}, "iao_charge": 1.62, "iao_charge_in_the_clean_stack": 1.6}, {"atom": "O220", "bonds_angstrom": {"Hf17": 2.006, "Hf8": 2.126, "Hf25": 2.14}, "bond_angles_degrees": [105.1, 120.3, 122.4], "iao_charge": -0.78, "iao_charge_in_the_clean_stack": -0.79}, {"atom": "Hf17", "bonds_angstrom": {"O194": 1.95, "O220": 2.006, "O219": 2.034, "O56": 2.055, "O211": 2.099}, "iao_charge": 1.57, "iao_charge_in_the_clean_stack": 1.56}], "distances_across_the_defect_angstrom": {"Hf24–Hf20": 3.66, "Hf24–Hf40": 4.73, "Hf40–Hf20": 4.83}, "new_bonds_angstrom": {"Hf14–O171": 2.52, "Hf40–O209": 2.09}, "broken_bonds_angstrom": {"Hf3–O114": 3.24, "Hf10–O220": 3.05, "Hf17–O78": 3.15, "Hf28–O89": 2.86, "Hf33–O195": 3.01, "Hf40–O50": 3.15}, "largest_move_of_a_host_atom_angstrom": {"within 5 Å": 1.16, "beyond": 0.82}, "included_correction_for_periodic_images_eV": 0.14}], "passivated_in_HSE06": [{"charge": "+1", "net_spin_moment_mu_B": 0, "atoms": [{"atom": "F226", "bonds_angstrom": {"Hf20": 2.134, "Hf24": 2.167}, "bond_angles_degrees": [100.8], "iao_charge": -0.51}, {"atom": "Hf1", "bonds_angstrom": {"O210": 1.923, "O224": 1.983, "O47": 2.047, "O215": 2.1, "O43": 2.166}, "iao_charge": 1.61, "iao_charge_in_the_clean_stack": 1.58}, {"atom": "O79", "bonds_angstrom": {"Hf35": 2.029, "Hf3": 2.062, "Hf6": 2.236}, "bond_angles_degrees": [100.1, 100.7, 121.0], "iao_charge": -0.76, "iao_charge_in_the_clean_stack": -0.74}, {"atom": "Hf5", "bonds_angstrom": {"O218": 2.069, "O63": 2.111, "O183": 2.14, "O213": 2.18, "O212": 2.189, "O54": 2.225, "O214": 2.336}, "iao_charge": 1.62, "iao_charge_in_the_clean_stack": 1.62}, {"atom": "O170", "bonds_angstrom": {"Si138": 1.614, "Hf21": 1.991}, "bond_angles_degrees": [143.5], "iao_charge": -0.86, "iao_charge_in_the_clean_stack": -0.86}, {"atom": "Hf7", "bonds_angstrom": {"O219": 1.982, "O202": 2.009, "O189": 2.096, "O224": 2.097, "O108": 2.127, "O211": 2.222}, "iao_charge": 1.51, "iao_charge_in_the_clean_stack": 1.49}, {"atom": "O184", "bonds_angstrom": {"Hf9": 1.997, "Hf13": 2.064}, "bond_angles_degrees": [106.1], "iao_charge": -0.78, "iao_charge_in_the_clean_stack": -0.79}, {"atom": "Hf9", "bonds_angstrom": {"O184": 1.997, "O56": 2.055, "O160": 2.075, "O163": 2.201, "O100": 2.215, "O113": 2.376}, "iao_charge": 1.62, "iao_charge_in_the_clean_stack": 1.58}], "new_bonds_angstrom": {"Hf6–O79": 2.24, "Hf8–O71": 2.45, "Hf9–O100": 2.21, "Hf14–O50": 2.23, "Hf19–O76": 2.49, "Hf20–O80": 2.68, "Hf20–F226": 2.13, "Hf24–F226": 2.17, "Hf39–O105": 2.32, "Hf40–O209": 2.13}, "broken_bonds_angstrom": {"Hf1–O79": 2.94, "Hf5–O170": 2.88, "Hf7–O184": 2.87, "Hf9–O204": 3.23, "Hf11–O69": 3.46, "Hf17–O78": 3.22, "Hf20–O50": 3.45, "Hf28–O89": 3.19, "Hf35–O43": 3.16}, "largest_move_of_a_host_atom_angstrom": {"within 5 Å": 0.98, "beyond": 1.05}, "included_correction_for_periodic_images_eV": 0.06, "near_atoms_angstrom": {"F226": [0.0, 0.0, 0.0], "Hf20": [0.96, -0.03, -1.9], "Hf24": [0.0, -2.11, 0.48], "O80": [-0.57, -2.19, -1.48], "O195": [1.87, -1.69, -0.99], "O114": [-2.73, -0.05, -0.56], "Hf40": [-2.19, 1.71, 0.64], "O50": [-1.14, 2.5, -0.86], "O162": [-1.8, -1.82, 1.39], "O91": [2.76, 0.6, -0.96], "O46": [-0.92, 2.1, 2.13], "O72": [1.28, -2.13, 1.94], "O109": [-0.8, 0.0, -3.1], "O69": [1.31, 1.89, -2.5], "Hf3": [-2.14, -1.57, -2.61], "O49": [0.68, 0.7, 3.62], "Hf10": [3.83, -1.08, -0.44], "Hf6": [-0.4, -4.36, -2.34], "O79": [-2.49, -3.59, -2.43], "O210": [-4.18, -2.88, -0.09], "O215": [4.21, -2.89, -1.34], "O219": [4.14, -1.85, -3.75], "O163": [3.55, 2.6, -4.09], "O43": [-3.9, 5.07, -1.16], "O100": [5.31, 3.17, -2.21], "Hf1": [-5.11, -4.14, -1.2], "O189": [3.2, -4.12, -4.31], "O160": [-3.69, 4.37, -3.8], "Hf35": [-3.22, -4.67, -3.98], "O47": [4.69, 5.43, -0.35], "O224": [-5.1, -4.2, -3.18], "O56": [-5.2, 1.45, -5.07], "O108": [-3.95, -3.54, -5.43], "Hf7": [5.03, -3.25, -4.84], "Hf9": [-5.41, 3.38, -4.4], "O211": [-5.3, -1.35, -5.79], "O202": [4.08, -3.22, -6.61], "O113": [-4.3, 3.23, -6.5], "O184": [5.01, 4.96, -5.48], "O63": [1.64, -4.08, -8.2], "O218": [3.44, 5.41, -7.65], "Hf13": [5.14, 4.38, -7.46], "O214": [1.96, 4.17, -9.81], "O183": [4.87, -3.71, -9.06], "O54": [2.81, -2.71, -10.21], "Hf5": [3.1, -4.81, -9.53], "Hf21": [-1.04, -4.2, -10.83], "O212": [4.76, 4.76, -9.6], "O170": [0.86, -4.51, -11.32], "Si138": [1.82, -5.19, 11.94], "O213": [3.18, 5.48, -11.6]}}], "higher_forms_with_the_passivant": {"charge +1": {"HSE06": [{"eV_higher": 0.07, "net_spin_moment_mu_B": 0, "new_bonds_angstrom": {"Hf20–F226": 2.39, "Hf24–F226": 2.1, "Hf40–F226": 2.2}}]}}, "charges_tried_and_not_held_with_the_passivant": {"r²SCAN": {"0": "an electron lay in the stack's own empty states, wholly or in part"}}, "run_times": ["r²SCAN relaxation in our DFT code, 41 runs (224 to 226 atoms): 109 to 2,212 s each on 16 vCPUs (AMD EPYC, AMD EPYC 9755, Intel Xeon, Intel Xeon 6975P-C, Intel Xeon Platinum 8488C).", "search of the defect's forms with the learned potential PET-MAD, 6 runs (224 to 226 atoms): 139 to 407 s each on 16 vCPUs (AMD EPYC, Intel Xeon).", "r²SCAN single point with a search for lower states in our DFT code, 8 runs (224 to 226 atoms): 203 to 814 s each on 16 vCPUs (AMD EPYC, Intel Xeon).", "r²SCAN rough single points on the proposed forms in our DFT code, 10 runs (224 to 226 atoms): 49 to 424 s each on 16 vCPUs (AMD EPYC, Intel Xeon, Intel Xeon 6975P-C).", "relaxations with a learned potential, and not DFT, 14 runs (224 to 226 atoms): 6 to 19 s each on one shared H100.", "HSE06 relaxation in our DFT code, 7 runs (224 to 226 atoms): 633 to 1,436 s each on 16 vCPUs (AMD EPYC, Intel Xeon).", "HSE06 single point with a search for lower states in our DFT code (225 atoms): 48 s on one H200.", "HSE06 relaxation in our DFT code, 7 runs (224 to 226 atoms): 609 to 4,253 s each on 32 vCPUs (AMD EPYC, AMD EPYC 9755, Intel Xeon).", "HSE06 single point with a search for lower states in our DFT code, 4 runs (224 to 225 atoms): 1,057 to 2,632 s each on 32 vCPUs (AMD EPYC, AMD EPYC 9755, Intel Xeon).", "HISS single point with a search for lower states in our DFT code, 3 runs (224 atoms): 61 to 74 s each on one H100.", "HISS single point with a search for lower states in our DFT code (225 atoms): 75 s on one H200.", "TASK single point with a search for lower states in our DFT code, 3 runs (224 atoms): 15 to 24 s each on one H100.", "TASK single point with a search for lower states in our DFT code (225 atoms): 191 s on 16 vCPUs (AMD EPYC).", "r²SCAN relaxation in our DFT code (225 atoms): 14 s on one H100.", "HISS single point with a search for lower states in our DFT code (225 atoms): 2,006 s on 32 vCPUs (AMD EPYC 9755).", "HSE06 single point with a search for lower states in our DFT code, 3 runs (226 atoms): 48 to 54 s each on one H100."]}